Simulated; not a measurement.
{"step": "PhEt* → cyclo[C(CH2CH2)CHCHCHCHCH]* + H*", "abbreviations": {"PhEt": "ethylbenzene, C8H10"}, "face": "Ru(10-15)", "about": "Part of a network of reactions for the thermal atomic layer deposition of Ru on itself. The slab was cut from the crystal at rev-vdW-DF2's lattice (a = 2.711, c = 4.276 Å), and is 7.2 Å thick, with its lowest 50% of atoms held. It has narrow (0001) terraces, between steps of both close-packed sorts. In rev-vdW-DF2's tests of this slab with Cl, CO and an adatom, a finer k-mesh than the energies' moved an energy of adsorption by up to 0.01 eV (0.6%), a wider cell (where the site was the same) by 0.01 eV (0.6%), and more held layers by 0.13 eV (7.0%), where the percentages are of those energies' mean size.", "method": "Plane-wave PAW DFT in our DFT code. rev-vdW-DF2 made the structures and vibrations, from starts that learned potentials proposed, and r²SCAN+rVV10, optB88-vdW and RPBE are single points on those structures. optB88-vdW is close kin to rev-vdW-DF2, so their agreement shows little, and RPBE has no dispersion, so it binds large fragments too weakly. A star marks what is adsorbed. Each fragment is alone in its cell on a clean face, where a film that grows is crowded and rough. Energies are electronic, with no zero-point energy unless they say so. The slab is Ru80, with its lowest 40 atoms held, in a cell of 1.35 nm² by 25 Å, with a dipole correction. Its k-mesh is 2×2 shifted for structures and 3×3 for energies, which are extrapolated from a Gaussian smearing of 0.2 eV. Each energy had a search for lower electronic states. rev-vdW-DF2's also tested for a magnet, and the other methods have spin only where it found one. Wavenumbers are with the slab held still, so by the reduced mass the stretch of a bond to one of its atoms is too low, by up to about half where that atom is much the lighter. Reactants and products are each at their lowest found, and apart, from runs that aren't among those timed here. Free molecules and solids were relaxed in rev-vdW-DF2 too, in cells and meshes of their own, and each method has one cutoff for them and the slab. Atoms count as bonded within 1.22 times the sum of their covalent radii plus 0.1 Å, and hollows of different stacking aren't told apart.", "search": "The learned potential PET-MAD began 18 scans and 40 guesses with the bonds half made, and refined the lowest, which it also tried at 24 other places. Another learned potential climbed from 32 copies of the lowest tops. DFT tried 2 of the lowest paths, and a lower one may exist. Moves between sites and conformers are taken to be faster than the step. One calculator jumped between all these structures, which is the likely cause of any warning on its trajectory's energy.", "known_errors": ["Against 15 barriers of small molecules on Ru, Rh, Ir and NiAl, derived from measurements (three are those of functionals that match molecular beams, one of them RPBE), the mean absolute error was 0.41 eV (46% of the mean size) in rev-vdW-DF2, 0.50 (55%) in r²SCAN+rVV10, 0.35 (39%) in optB88-vdW and 0.16 (18%) in RPBE. On average rev-vdW-DF2 put the 7 from the gas 0.56 eV (77%) too low, the 5 splittings on the surface 0.29 eV (31%) too low and the 3 recombinations 0.28 eV (22%) too high. In rev-vdW-DF2, 29 differences between them of over 0.2 eV (0.87 on average) were 58% off, and 86% had the right sign. So rev-vdW-DF2 missed our pass mark (0.2 eV and 25%, with differences under 50% off and 85% right in sign). RPBE met it. Trends between faces are barely tested. No measured case had a halogen, a precursor or a large ligand, or was on Mo or a silicide.", "A random 162 steps were searched again on PET-MAD alone, about three times as hard and from another seed. In rev-vdW-DF2 its top was over 0.1 eV lower (about 14% of a typical barrier) in 24, and that much higher in 11. Only 10 of the lower ones were converged saddles that lead to the products, and those were at most 0.5 eV lower.", "As a test of the program alone, VASP made r²SCAN+rVV10 single points on the same structures for 1099 steps of smaller fragments without spin. Its barriers differed from our DFT code's by a mean 0.004 eV (0.6% of their mean size), and by at most 0.03."], "outcome": "The top is a saddle that was converged on DFT's forces, with a negative curvature along its mode. DFT relaxations from its two sides gave the structures before and after it. Those could stop at 0.05 eV/Å, so either may be a shelf and no true minimum.", "top_above_the_reactants_eV": {"rev-vdW-DF2": 0.38, "r²SCAN+rVV10": 0.4, "optB88-vdW": 0.45, "RPBE": 0.43, "range": "0.07 eV, 17% of their mean size (0.07 eV without RPBE)"}, "top_above_the_free_molecule_eV": {"rev-vdW-DF2": -2.32, "r²SCAN+rVV10": -2.76, "optB88-vdW": -2.1, "RPBE": -0.32, "range": "2.44 eV, 130% of their mean size (0.66 eV without RPBE)", "signs": "agree"}, "reaction_energy_eV": {"rev-vdW-DF2": -0.35, "r²SCAN+rVV10": -0.39, "optB88-vdW": -0.32, "RPBE": -0.3, "range": "0.09 eV, 26% of their mean size (0.07 eV without RPBE)", "signs": "agree"}, "rates": {"about": "By transition-state theory, at kT/h over the highest in free energy of the top and the two sides, with no tunnelling, diffusion or count of equivalent paths. Where two fragments meet, a constant is per site, and is to be multiplied by both coverages. The adsorbate's atoms vibrate harmonically on a rigid slab, with imaginary modes and those under 50 cm⁻¹ raised to that, which understates the entropy of what is loosely bound.", "°C": [200, 300, 400], "forward": {"rev-vdW-DF2_zero_point_change_to_the_top_eV": -0.13, "rev-vdW-DF2_prefactor_over_the_top_at_300_°C_per_s": "1.4e+12", "log10_rate_constant_per_s": {"rev-vdW-DF2": [9.5, 10.0, 10.3], "r²SCAN+rVV10": [9.2, 9.7, 10.1], "optB88-vdW": [8.7, 9.4, 9.8], "RPBE": [8.9, 9.5, 9.9], "range": [0.8, 0.6, 0.5], "range_without_RPBE": [0.8, 0.6, 0.5]}}, "backward": {"rev-vdW-DF2_zero_point_change_to_the_top_eV": 0.0, "rev-vdW-DF2_prefactor_over_the_top_at_300_°C_per_s": "7.4e+12", "log10_rate_constant_per_s": {"rev-vdW-DF2": [5.1, 6.5, 7.5], "r²SCAN+rVV10": [4.4, 5.9, 7.0], "optB88-vdW": [4.7, 6.1, 7.2], "RPBE": [5.1, 6.5, 7.4], "range": [0.7, 0.6, 0.5], "range_without_RPBE": [0.7, 0.6, 0.5]}}, "from_the_gas": {"about": "Of an ideal gas that is trapped at every collision, and then either leaves or takes this step, on 15 sites a nm².", "collisions_per_site_and_s_at_10_Pa": [7800.0, 7100.0, 6600.0], "log10_chance_per_collision": {"rev-vdW-DF2": [0.0, 0.0, 0.0], "r²SCAN+rVV10": [0.0, 0.0, 0.0], "optB88-vdW": [0.0, 0.0, 0.0], "RPBE": [-1.5, -2.2, -2.7], "range": [1.5, 2.2, 2.7], "range_without_RPBE": [0.0, 0.0, 0.0]}}}, "in_rev-vdW-DF2": {"apart": {"PhEt*": "C to 1 Ru (×4)", "cyclo[C(CH2CH2)CHCHCHCHCH]*": "C to 1 Ru (×7)", "H*": "H to 2 Ru"}, "along_the_path": {"before": {"eV_against_the_top_on_the_structures_mesh": -0.36, "parting_C1–H4_Å": 1.14, "bonded": "H to 1 Ru; C to 1 Ru (×6)"}, "top": {"eV_against_the_top_on_the_structures_mesh": 0.0, "parting_C1–H4_Å": 1.49, "bonded": "C to 1 Ru (×7); H to 1 Ru"}, "after": {"eV_against_the_top_on_the_structures_mesh": -0.55, "parting_C1–H4_Å": 2.71, "bonded": "C to 1 Ru (×7); H to 3 Ru"}}, "at_the_top": {"bonds_to_the_slab_Å": {"C1–Ru(s)": [2.26], "H4–Ru(s)": [1.72], "C8–Ru(s)": [2.15], "C9–Ru(s)": [2.24], "C11–Ru(s)": [2.41], "C13–Ru(s)": [2.15], "C15–Ru(s)": [2.29], "C17–Ru(s)": [2.35]}, "own_bonds_Å": {"C1–C5": 1.53, "C5–C8": 1.51, "C8–C9": 1.44, "C9–C11": 1.45, "C11–C13": 1.43, "C13–C15": 1.43, "C8–C17": 1.43, "C15–C17": 1.46}, "bader_charge_e": -0.39, "bader_charges_e": {"C1": -0.16, "C5": 0.07, "C8": -0.08, "C9": -0.11, "C11": -0.08, "C13": -0.11, "C15": -0.1, "C17": -0.1}, "work_function_eV": {"clean": 4.87, "with_it": 4.13}, "d_band_centre_of_the_bonded_atoms_when_clean_eV": -1.32, "largest_move_of_a_slab_atom_Å": 0.07, "wavenumbers_cm-1": "916i 61 70 102 190 244 249 264 342 353 370 387 490 524 537 556 631 690 745 780 786 806 852 861 871 929 951 977 989 1049 1092 1112 1150 1167 1196 1259 1308 1314 1355 1397 1406 1408 1433 1440 1728 2848 2944 2951 2985 3053 3063 3068 3078 3088", "structure_Å": "C1 0.00 0.00 2.03; H2 -1.04 0.21 1.74; H3 -0.05 -0.82 2.76; H4 0.66 -1.06 1.22; C5 0.74 1.18 2.66; H6 1.83 1.00 2.64; H7 0.46 1.24 3.74; C8 0.47 2.54 2.05; C9 -0.85 3.00 1.70; H10 -1.70 2.32 1.74; C11 -1.13 4.43 1.67; H12 -2.18 4.74 1.61; C13 -0.14 5.38 2.05; H14 -0.40 6.36 2.46; C15 1.21 4.95 1.91; H16 2.03 5.62 2.16; C17 1.50 3.51 1.86; H18 2.54 3.20 2.00; Ru(s) 0.78 0.04 -0.09; Ru(s) 0.46 2.73 -0.10; Ru(s) 0.18 5.43 -0.08"}}, "notes": ["No barrier was sought between the gas and its adsorbed state."], "run_times": ["a search for a fragment's poses with the learned potential PET-MAD (98 atoms): 733 s on 16 vCPUs (AMD EPYC).", "a search for a step's saddles with the learned potential PET-MAD (98 atoms): 563 s on 16 vCPUs (Intel Xeon).", "rev-vdW-DF2 search for a saddle and its ends in our DFT code, with the learned potential PET-MAD choosing the steps (98 atoms): 1,012 s on 16 vCPUs (Intel Xeon).", "rev-vdW-DF2 relaxation of a slab in our DFT code (80 atoms): 45 s on 16 vCPUs (AMD EPYC).", "rev-vdW-DF2 single point on a slab in our DFT code, with a search for lower electronic states, 3 runs (80 to 98 atoms): 31 to 416 s each on 16 vCPUs (AMD EPYC).", "r²SCAN+rVV10 single point on a slab in our DFT code, with a search for lower electronic states, 2 runs (80 to 98 atoms): 170 to 249 s each on 16 vCPUs (AMD EPYC).", "optB88-vdW single point on a slab in our DFT code, with a search for lower electronic states, 2 runs (80 to 98 atoms): 45 to 61 s each on 16 vCPUs (AMD EPYC).", "RPBE single point on a slab in our DFT code, with a search for lower electronic states, 2 runs (80 to 98 atoms): 39 to 50 s each on 16 vCPUs (AMD EPYC).", "searches for saddles and their ends with a learned potential, and not DFT (98 atoms): 26 s on one shared H100.", "rev-vdW-DF2 force constants of an adsorbate by finite differences in our DFT code, 3 runs (98 atoms): 777 to 1,108 s each on 16 vCPUs (AMD EPYC)."]}